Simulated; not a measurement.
{"formula": "RbBaMnS4", "space_group": "P2_1/m", "property": "magnetic ordering temperature, exchange couplings and magnons", "method": {"name": "r²SCAN+rVV10 fit to collinear orders' energies, with a classical Monte Carlo", "program": "The DFT code and UppASD 6.0.2", "known_error": "On insulators in our tests, it came within a quarter of the measured ordering temperature for 8 of 17, and was mostly too high."}, "notes": ["The couplings are from the energies of collinear orders, with the relaxed crystal held. 21 runs were made, in cells of up to 28 atoms. The k-meshes have 27 to 54 points.", "The Curie–Weiss temperature is much rougher than an ordering temperature, and can have the wrong sign where couplings compete.", "A coupling's neighbours are the number of such pairs that an atom of its first site has, on average.", "With the same couplings, quantum spins S would have mean-field and Curie–Weiss temperatures (S + 1)/S times as large as these classical ones.", "For Cr, Mn, Fe and Ni, r²SCAN's couplings are about 1.2 to 2.2 times too strong (judging by Alaei et al., arXiv:2504.15764). Classical spins order too low, which partly hides that in the temperature.", "The remaining notes are on the crystal's structure and ground state.", "Without a U, the gap in r²SCAN+rVV10 of a compound with moments on an open d shell can be several times too narrow.", "r²SCAN+rVV10 can choose the wrong magnetic order, or give one to a crystal that really has none."], "caution": "Some of these results are doubtful; see the notes after them.", "values": {"curie_temperature_K": 22, "mean_field_temperature_K": 39, "curie_weiss_temperature_K": 39, "model_keeps_the_order": true, "magnon_bandwidth_meV": 24, "spin_wave_stiffness_meV_Å2": 17, "exchange_stiffness_pJ_per_m": 0.07, "mean_spins_with_what_they_induce_μB": {"Mn": 2.0}, "chief_couplings": [{"pair": "Mn–Mn", "distance_Å": 5.89, "neighbours": 2, "J_meV": -0.28}, {"pair": "Mn–Mn", "distance_Å": 6.01, "neighbours": 2, "J_meV": 0.72}, {"pair": "Mn–Mn", "distance_Å": 6.22, "neighbours": 2, "J_meV": 2.81}, {"pair": "Mn–Mn", "distance_Å": 6.54, "neighbours": 2, "J_meV": 2.57}, {"pair": "Mn–Mn", "distance_Å": 6.67, "neighbours": 2, "J_meV": -0.82}, {"pair": "Mn–Mn", "distance_Å": 8.51, "neighbours": 2, "J_meV": 0.1}]}, "structure": {"cell": {"a": 6.542, "b": 6.665, "c": 9.348, "beta": 109.26}, "sites": [["Rb", "2e", 0.1682, 0.25, 0.409], ["Ba", "2e", 0.2807, 0.25, 0.9701], ["Mn", "2e", 0.6708, 0.25, 0.7819], ["S", "2e", 0.822, 0.25, 0.0227], ["S", "2e", 0.8931, 0.25, 0.6651], ["S", "4f", 0.4681, -0.0002, 0.7299]], "relaxed_in": "r²SCAN+rVV10", "starting_structure": "a calculated one from the Alexandria database"}, "ground_state": {"method": "r²SCAN+rVV10", "program": "dft", "energy_above_hull_meV_per_atom": 72, "magnetic_order": "ferromagnetic"}, "notes_on_the_results": {"notes": ["They are fitted to E = −Σ J e·e over pairs of unit vectors, so a positive J favours parallel spins. There are 7 couplings, out to 9.3 Å, which take in those of longer bonds. Of the couplings, 1 is too small to tell from none, and taken as none. The fit has no separate term for 2 bonds within that reach, the shortest at 9.24 Å, so their couplings are either missing or taken in by others. The fit misses the energies by 0.05 meV per spin, where those energies span 12 meV per spin.", "All of one atom's couplings add up to: Mn +10.2 meV.", "In the model this order is stable against every small turn, so no spiral, canting or other order lies lower.", "In one direction its order has next to no stiffness, since its layers or chains are hardly coupled or since couplings cancel, and a lone layer or chain of such spins never quite orders. So the Monte Carlo's figure is only an estimate: the temperature at which the order spreads across the finite sample that was simulated, or across one of its layers. Whether and where the real crystal orders would depend on its anisotropy and on quantum fluctuations, which are left out.", "The magnons are from linear spin-wave theory without anisotropy. Their stiffness is the geometric mean of three principal values that run from 0.94 to 120 meV Å²."]}, "run_times": {"this_property": ["r²SCAN+rVV10 single point, 21 runs (spin-polarised): from 8 s to 40 s (both of those: 28 atoms, 3×3×3 k-mesh) on 16 vCPUs, summing to 8.4 min.", "UppASD, classical Heisenberg Monte Carlo temperature scan with the model's ground state and spin waves (2 spins and 12 couplings per cell, supercells of some thousands of spins): 19 s on 16 vCPUs (Intel Xeon).", "Together these used 2.3 vCPU-hours."]}}